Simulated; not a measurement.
{"formula": "Ag3In", "space_group": "Pm-3m", "property": "Seebeck coefficient against doping and temperature", "of": {"carriers": "electrons"}, "method": {"name": "Boltzmann equation at a constant relaxation time, on HSE06's bands with spin–orbit coupling, as our own script fitted them to its levels and r²SCAN's", "program": "The DFT code and BoltzTraP2 26.3.1", "known_error": "In our tests on five undoped semimetals at 300 K, it had the wrong sign in two, and missed the measured coefficients by 8 to 79 μV/K, while it gave another, Fe₂VAl, a false gap of about 1 eV. In later tests with the DFT code on ScAs and WSi₂, whose bands overlap by over 1 eV, it had the right signs, and missed their small coefficients by up to 7 μV/K. Our only test on a doped crystal whose bands overlap by over 0.1 eV in r²SCAN was Cu₃SbSe₄, which is really a semiconductor, and there it missed measured coefficients by up to 370 μV/K."}, "notes": ["Each mass is that of one parabolic band with as many electrons and the same conductivity or Seebeck coefficient. Those are of the electrons alone, and count the undoped crystal's own among them.", "While one sign of carrier conducts, the coefficient depends on how the relaxation time changes with energy, and not on its length. The second set of values has scattering in proportion to the density of states, which in doped crystals missed measurements by more, nearly always falling short, and sometimes had the wrong sign. Among undoped semimetals it had the measured sign in CoSi, NbP, NbAs, TaAs and ScAs, but on r²SCAN's bands not in Fe₂VAl.", "Doping only moves the Fermi level in the static crystal's bands, which is crude at 10²¹ per cm³. Phonon drag and polarons are left out, and whether the crystal can be so doped or so heated isn't calculated.", "The remaining notes are on the crystal's structure and ground state.", "A real form can lie above another if it is made at high pressure or temperature. DFT can also misrank two forms, as r²SCAN puts rutile above anatase, and hcp Co above bcc."], "caution": "Some of these results are doubtful; see the notes after them.", "values": {"seebeck_coefficient_microvolt_per_K": null}, "structure": {"cell": {"a": 4.186}, "sites": [["Ag", "3c", 0, 0.5, 0.5], ["In", "1a", 0, 0, 0]], "relaxed_in": "r²SCAN", "starting_structure": "a measured one from the Crystallography Open Database"}, "ground_state": {"method": "r²SCAN", "program": "dft", "energy_above_hull_meV_per_atom": 13, "magnetic_order": "none"}, "notes_on_the_results": {"notes": ["The interpolation misses further points by about 22 meV, which is more than our check allows. So the figures are only a guide, and aren't counted as this crystal's values.", "The bands are r²SCAN's, corrected by a fit to HSE06's own levels at 48 k-points. Near the edges the fit misses a point that is left out of it by about 14 meV, on average.", "The bands have an overlap of 5.56 eV, against an overlap of 5.01 eV in r²SCAN with spin–orbit coupling. A narrow gap or an overlap can change much with the method, and these results with it.", "Within 0.3 eV of their bottom, the conduction bands have minima at a point near k = (0.5, 0.5, 0.17) (6 valleys). Here k is in the reciprocal axes of the conventional cell. Valleys with a barrier of under 15 meV between them count as one.", "BoltzTraP2 interpolated the bands from 657 k-points that symmetry leaves distinct, and misses further points in and around the overlap by about 22 meV.", "If the real crystal has a gap, even HSE06 may leave it too narrow or closed, since the structure was relaxed without one, which can move the bonds that set it.", "The undoped crystal's own electrons and holes change the coefficient by 10 μV/K or more up to 10²¹ per cm³ at 300 K, up to 10²¹ at 600 K and up to 10²¹ at 900 K, and the second set's often at heavier doping and lower temperature too. Those values hang on the overlap, and on giving electrons and holes the same relaxation time.", "The undoped values hang on the overlap, and the coefficient above all on the assumption that electrons and holes have the same relaxation time.", "The highest power factor is sought among the dopings of 10¹⁷ to 10²¹ per cm³ that give the coefficient the carriers' own sign, and leave the Fermi level within 0.5 eV of the overlap. At 300, 600 and 900 K it is still rising at one of those limits. At 300, 600 and 900 K its coefficient is under 100 μV/K in size, so the carriers' own conduction of heat would leave a poor thermoelectric.", "The remaining notes are on the crystal's structure and ground state.", "The crystal lies 13 meV per atom above another structure of this formula, one built by analogy with a form of Au₃In, in space group Pmmn."]}, "run_times": {"this_property": ["r²SCAN+SOC single point with band energies, 4 runs (4 atoms, 686 k-points): from 9 s (bands at 10 k-points) to 12 s (bands at 23 k-points) on 4 vCPUs (AMD EPYC), summing to 42 s.", "r²SCAN+SOC single point with band energies, 5 runs (4 atoms, 686 k-points): from 8 s (bands at 129 k-points) to 11 s (bands at 126 k-points) on 16 vCPUs (AMD EPYC), summing to 49 s.", "Gaussian-process model of a hybrid's correction to the bands, 4 runs: 1 to 2 s each on 4 vCPUs, summing to 6 s.", "HSE06+SOC single point with band energies, 3 runs (4 atoms, 5×5×5 k-mesh, light settings): from 2.4 min (bands at 10 k-points) to 4.0 min (bands at 18 k-points) on 16 vCPUs (AMD EPYC), summing to 8.9 min.", "BoltzTraP2, band interpolation and Boltzmann transport (4 atoms, 8 bands, 657 irreducible k-points): 23 s on 4 vCPUs (Intel Xeon).", "BoltzTraP2, band interpolation and search for valleys (4 atoms, 8 bands, 657 irreducible k-points): 18 s on 4 vCPUs (Intel Xeon).", "Together these used 2.7 vCPU-hours."]}}